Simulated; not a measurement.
{"formula": "BiInAl2Se6", "space_group": "C2/c", "property": "band gap", "method": {"name": "HSE06, without phonons or spin–orbit coupling, but for the values that name the coupling", "program": "dft", "known_error": "In our tests on 150 semiconductors to which it gave 1 to 4 eV, HSE06 missed the measured gap by 0.3 eV on average, and was up to about 1 eV too narrow in ionic ones."}, "notes": ["HSE06's band edges were sought on its k-mesh, at points where the ground state's bands lie at or near their edges, and where its own levels pointed to a narrower gap. So a place that symmetry doesn't fix is usually taken from those bands, and is only rough.", "The change that spin–orbit coupling makes to the gap is from HSE06 made self-consistent with it.", "In our tests on 16 gaps under 4 eV, HSE06 with the coupling was 0.2 eV narrower than measured on average, and it can be 1 eV narrower in an ionic crystal.", "Coordinates of k are in the reciprocal axes of the conventional cell."], "values": {"band_gap_eV": 1.65, "gap_type": "indirect", "valence_top_at": "zone-boundary point k = (1, 0, 0)", "conduction_bottom_at": "near k = (0.48, 0, −0.4)", "least_direct_gap_eV": 2.06, "least_direct_gap_at": "near k = (0.67, 0, −0.4)", "band_gap_with_spin_orbit_eV": 1.52, "least_direct_gap_with_spin_orbit_eV": 1.79}, "structure": {"cell": {"a": 12.865, "b": 12.206, "c": 6.841, "beta": 101.76}, "sites": [["Bi", "4e", 0, 0.1012, 0.25], ["In", "4e", 0, 0.7186, 0.25], ["Al", "8f", 0.1868, 0.4138, 0.2966], ["Se", "8f", 0.1224, 0.0978, 0.655], ["Se", "8f", 0.1321, 0.2537, 0.1039], ["Se", "8f", 0.1387, 0.4205, 0.6169]], "relaxed_in": "r²SCAN+rVV10", "starting_structure": "a calculated one from the Alexandria database"}, "ground_state": {"method": "r²SCAN+rVV10", "program": "dft", "energy_above_hull_meV_per_atom": 56, "band_gap_eV": 1.28, "band_gap_with_spin_orbit_eV": 1.19, "magnetic_order": "none"}, "run_times": {"this_property": ["HSE06 single point with band energies (20 atoms, 36 k-points, bands at 7 k-points): 47 s on 32 vCPUs (AMD EPYC).", "HSE06 single point with band energies (20 atoms, 8 k-points, bands at 2 k-points): 25 s on 16 vCPUs (AMD EPYC).", "HSE06+SOC single point with band energies (20 atoms, 8 k-points, bands at 2 k-points): 2.1 min on 32 vCPUs (AMD EPYC).", "Together these used 99 vCPU-minutes."]}}